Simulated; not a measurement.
{"formula": "ZrFe6P4", "space_group": "P-6m2", "property": "surface energy and work function", "of": {"face": "(1 0 -1 0)", "terminations": ["Fe, with 2 Fe at 0.31 Å beneath it as cut", "2 P, with Fe at 0.57 Å beneath it as cut"]}, "method": {"name": "r²SCAN on a slab", "program": "dft", "known_error": "In our r²SCAN tests on four faces of Fe and Ni, work functions were 0.25 to 1.0 eV too low, and Fe's mean surface energy matched measurement; other magnets' are untested."}, "notes": ["The slab was started in the crystal's magnetic order, and no other was tried at the face.", "The surface stress is rough: in our test on one face of a metal, it went from 0.8 to 1.9 N/m with the mesh and the thickness.", "The moments are sizes, for each element's outermost atoms, however deep those lie. Each is within a sphere whose radius is about 0.4 of its atom's shortest bond, so a change in that bond at the face changes the value by that alone.", "The cut breaks 25.9 Fe–P (2.19 to 2.39 Å), 17.3 Zr–Fe (2.88 to 3.30 Å) and 8.6 Fe–Fe (2.47 Å) bonds per nm², for the two new faces together.", "The slab's two sides differ, so its energy and stress are their means, and any pair of numbers is in the order of the terminations.", "The slab is bare and stoichiometric. A learned potential (PET-OMat) chose its cut and starting positions, from which r²SCAN relaxed it, with its middle held. A reconstruction may have been missed, and no other thickness was tried.", "The remaining notes are on the crystal's structure and ground state.", "r²SCAN puts the magnetic metals Cr, Fe and Co too low in energy beside many of their compounds, so one that has been made can seem unstable, most of all where that element is among its competing phases.", "r²SCAN can give a metal moments that are too large, or that the real one lacks, and can choose the wrong order."], "caution": "The crystal's structure or ground state is in some doubt; see the notes after the results.", "values": {"mean_surface_energy_J_per_m2": 1.89, "work_function_eV": [4.23, 4.87], "mean_tensile_surface_stress_averaged_over_directions_N_per_m": 1.8, "outer_atoms_move_out_from_slab_middle_A": [{"Fe": 0.14}, {"P": 0.01}], "moment_within_spheres_of_topmost_atoms_μB": [{"Fe": 3.11}, {"Fe": 1.79}], "their_moment_within_spheres_in_the_crystal_μB": [{"Fe": 1.2}, {"Fe": 2.1}]}, "structure": {"cell": {"a": 6.533, "c": 3.547}, "sites": [["Zr", "1a", 0, 0, 0], ["Fe", "3j", 0.5407, 0.4593, 0], ["Fe", "3k", 0.2025, 0.7975, 0.5], ["P", "1c", "1/3", "2/3", 0], ["P", "3k", 0.8171, 0.1829, 0.5]], "relaxed_in": "r²SCAN", "starting_structure": "a guess, made by putting other elements into another crystal's structure, and relaxing or resizing it with learned potentials", "slab": {"atoms": 44, "thickness_A": 11.3, "surface_cell": {"a": 6.53, "b": 7.09, "gamma": 90.0}}}, "ground_state": {"method": "r²SCAN", "program": "dft", "energy_above_hull_meV_per_atom": 45, "magnetic_order": "antiferromagnetic"}, "notes_on_the_results": {"notes": ["Another cut of this face gives 1.92 J/m², as the mean of its two sides.", "The remaining notes are on the crystal's structure and ground state.", "In its magnetic order, a distortion shifts atoms by up to 0.03 Å, which is averaged out in the structure that is given."]}, "run_times": {"this_property": ["The learned potential PET-OMat, first guess at the structure, which DFT may not use (22 atoms): 12 s on 4 vCPUs (Intel Xeon).", "The learned potential PET-OMat, screening and relaxations of candidate slabs, 4 runs: from 52 s (at most 96 atoms, 1 face) to 2.4 min (at most 96 atoms, 5 faces) on 16 vCPUs (AMD EPYC), summing to 7.0 min.", "r²SCAN relaxation in a fixed cell, 5 runs (spin-polarised, cell with vacuum): from 2.4 min (44 atoms, 36 k-points, 9 steps) to 17 min (88 atoms, 18 k-points, 12 steps) on 16 vCPUs, summing to 34 min.", "r²SCAN single point, 9 runs (spin-polarised): from 55 s (22 atoms, 810 k-points) to 15 min (22 atoms, 1,215 k-points) on 16 vCPUs (AMD EPYC), summing to 45 min.", "Together these used 23 vCPU-hours.", "These runs were for 5 cuts of its faces together."]}}